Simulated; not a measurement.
{"material": "amorphous SiO₂/largely crystalline HfO₂ with an oxide layer of 75% P and 25% Al", "family": "dipole layers between amorphous silica and largely crystalline hafnia", "design": {"dopant": "P", "codopant": "Al", "share": 25}, "added_cations_1e14_per_cm2": {"Al": 1.81, "P": 5.44}, "method": "Learned potentials made this structure. NEP89 quenched the two films, and PET-MAD relaxed them, and then, with every mass set to 25 u, melted the middle of the stack at 5000 K, held it at 3200 K for 4.5 ps, cooled it to 1400 K in 9 ps and then to 100 K, and relaxed it. r²SCAN at 500 eV (PAW, Γ point, dipole correction) then relaxed it for up to 12 steps, towards 0.12 eV/Å. Atoms tagged 0 stayed where the potentials put them, and those tagged 2 moved as one body. The undoped stacks' and crystalline oxides' values were calculated beforehand in the DFT code, with the same PAW files. A threshold shift is the vacuum step of a blank, which is the same stack with a layer of HfO₂, less this stack's. In trials with P alone, no chain of bonds joined the silica to the hafnia in 3 of 16 cells. The shift of such a cell is that of two separate faces with the oxide between them, and not of a bonded gate stack.", "check_against_measurements": "This method missed its check: for six elements, differences between mean shifts were 0.32 V off, where 0.25 was allowed and predicting no change gives 0.44. That supports a large change's direction, and not its size. The other quantities are unchecked. Measured with Al alone, in other stacks: +40 mV for each 10¹⁴/cm² (Suarez-Segovia et al., IEEE Electron Device Letters), and +0.12 V for 0.56 nm of its oxide (Zheng et al., IEEE Transactions on Electron Devices, 2022). No measured shift was compared for P.", "limits": "There is no silicon channel, gate metal or fixed charge, and the layer was put at the interface by hand. The potentials have no explicit long-range electrostatics. PET-MAD's energies favour large dipoles more than r²SCAN's do, so it probably exaggerates differences between layers. The slab's free faces can set its gap. The melt's height is fixed by an assumed volume for each oxide, which the added thickness mostly repeats.", "note": "This is one small glass. Its step scatters from glass to glass by 0.6 to 1.2 V, depending on the layer, so only the mean of many is a prediction. A state's shares are as the DFT code divides it among the atoms, and another division would give other shares.", "zero_of_the_shifts": "The blank only adds HfO₂ to HfO₂, which should shift nothing, yet its vacuum step lies 0.26 ± 0.05 V from that of the stack with no layer, for an unknown cause. So the zero of these shifts is unsure by about that much, and those from the blank were mostly more negative than the measured ones.", "threshold_shift_of_all_cells_V": {"mean": -0.291, "standard_error": 0.093, "cells": 126, "mean_from_the_stack_with_no_layer": -0.027}, "r2SCAN": {"vacuum_step_hafnia_less_silica_eV": -2.249, "slab_gap_eV": 3.292, "highest_filled_state_shares": {"Si": 0.03, "O": 0.96, "Hf": 0.0, "P": 0.0, "Al": 0.01}, "lowest_empty_state_shares": {"Si": 0.0, "O": 0.41, "Hf": 0.59, "P": 0.0, "Al": 0.0}, "threshold_shift_V": 1.088, "largest_force_left_eV_per_angstrom": 0.088, "dopants": {"Al": {"effective_coordination_number": 4.34, "oxygen_bond_angstrom": 1.825, "share_of_its_oxygens_on_Si": 0.33, "share_of_its_oxygens_on_Hf": 0.44}, "P": {"effective_coordination_number": 3.89, "oxygen_bond_angstrom": 1.536, "share_of_its_oxygens_on_Si": 0.25, "share_of_its_oxygens_on_Hf": 0.58}}, "Si_O_Si_bridges": 43, "oxygens_on_one_Si": 10, "O_O_bonds": 0}, "structure_from_the_learned_potentials": {"cell_angstrom": [10.5, 10.5, 30.0], "elements": "Si Si O O Si O Si O Si Si O O O O O O Si O O Si O O Si O O O O O Si O O O O Si O O Si Si O O Si O Si Si O O Si Si O O O O O O Si O O O O O O O Si O O Si O Si Si O O Si O O O O O O Hf O Hf O O O Hf O O O O O O O Hf O O Hf O O O Hf O Hf Hf Hf Hf O Hf O Hf Hf O Hf O O O O O Hf O O Hf Hf O O Hf Hf O O O O O O O O O Hf Hf O O O Hf O Hf Hf O P O O O P O O P Al O O O P Al O O O O O O O P O P O", "tags": "01010000111000011101111001001111111001100001110001010110001110011110111022211112211121111122122211112122122121122121211221212111121112221121111211111111111111111111111111", "positions_angstrom": [[4.026, 0.804, 6.063], [6.765, 2.82, 12.25], [7.85, 9.579, 5.217], [7.814, 5.954, 10.074], [6.425, 9.243, 5.975], [7.815, 1.216, 8.431], [9.622, 6.257, 5.892], [5.628, 2.714, 8.71], [3.015, 7.732, 12.26], [1.408, 1.379, 11.128], [3.615, 3.883, 10.325], [0.784, 2.546, 5.372], [5.471, 4.987, 5.424], [0.204, 5.222, 5.192], [9.85, 6.064, 7.511], [2.939, 7.923, 10.639], [6.584, 1.61, 9.474], [1.946, 9.48, 8.885], [6.724, 6.075, 7.484], [6.55, 6.373, 9.108], [10.433, 4.407, 9.623], [1.795, 1.575, 9.562], [0.142, 4.156, 11.216], [9.876, 7.841, 5.545], [8.093, 5.905, 5.383], [3.986, 8.874, 12.979], [2.8, 4.302, 5.312], [1.184, 4.244, 7.385], [7.885, 5.438, 11.63], [5.902, 0.15, 9.97], [1.465, 6.579, 8.828], [0.783, 10.497, 11.638], [7.64, 2.45, 13.523], [4.627, 4.04, 9.072], [5.424, 5.346, 9.564], [3.598, 0.368, 7.597], [8.024, 10.09, 8.341], [1.68, 8.033, 9.595], [7.873, 6.72, 12.618], [4.524, 2.376, 5.907], [1.084, 0.961, 5.676], [5.212, 10.276, 5.591], [9.383, 9.387, 5.787], [7.962, 8.294, 12.897], [2.481, 7.131, 16.473], [2.956, 1.434, 11.693], [1.238, 4.073, 5.773], [2.177, 0.593, 8.385], [4.113, 4.438, 7.564], [10.234, 1.83, 15.856], [6.049, 7.687, 5.576], [3.579, 6.26, 12.521], [2.629, 0.649, 5.195], [8.155, 9.428, 9.794], [6.636, 9.215, 10.378], [6.734, 9.429, 7.577], [9.28, 9.691, 7.392], [1.032, 0.646, 7.263], [7.25, 2.227, 10.822], [0.405, 2.562, 11.518], [0.306, 8.192, 10.478], [10.432, 10.447, 5.094], [4.257, 4.004, 6.007], [6.83, 9.04, 11.981], [9.235, 4.59, 11.877], [0.372, 8.934, 11.91], [9.436, 8.888, 12.635], [0.467, 5.274, 8.405], [4.179, 9.836, 14.251], [1.384, 4.959, 11.759], [1.514, 8.187, 12.804], [6.55, 6.152, 5.89], [5.452, 9.815, 24.094], [7.917, 8.396, 22.752], [2.902, 9.938, 24.207], [1.042, 10.126, 20.289], [1.965, 2.704, 16.732], [5.425, 8.134, 21.944], [2.322, 3.085, 18.87], [10.425, 9.966, 24.25], [9.753, 1.392, 23.897], [4.259, 6.304, 19.839], [0.146, 8.431, 22.214], [0.472, 1.94, 18.361], [9.52, 4.729, 23.764], [1.096, 8.226, 18.585], [7.979, 0.47, 15.182], [6.957, 9.462, 16.803], [8.491, 1.216, 18.625], [0.102, 1.164, 22.187], [3.013, 6.596, 24.135], [7.941, 4.544, 22.58], [4.779, 1.265, 20.186], [0.517, 3.055, 24.044], [8.386, 6.422, 24.225], [6.673, 10.0, 22.524], [3.168, 1.236, 18.83], [6.758, 2.706, 16.792], [5.422, 5.022, 22.04], [1.009, 6.4, 17.665], [5.481, 1.34, 22.288], [4.864, 8.142, 19.933], [4.156, 8.278, 23.646], [1.846, 3.051, 22.518], [7.55, 9.889, 18.82], [2.669, 8.305, 22.231], [1.558, 10.002, 22.601], [6.331, 2.778, 20.199], [4.208, 1.092, 23.898], [10.083, 1.333, 20.117], [0.204, 4.682, 22.195], [9.578, 8.071, 23.802], [0.326, 6.481, 24.106], [8.42, 6.691, 21.056], [2.747, 4.843, 22.291], [7.091, 5.105, 19.171], [5.734, 1.782, 24.906], [5.177, 4.562, 20.034], [9.136, 3.22, 20.183], [8.604, 3.001, 24.606], [6.882, 6.37, 22.708], [9.594, 5.223, 20.549], [7.992, 0.912, 23.176], [1.217, 2.745, 20.548], [4.276, 4.979, 23.8], [8.332, 2.477, 15.373], [5.744, 10.048, 14.618], [9.666, 6.085, 18.749], [6.545, 7.907, 18.998], [3.432, 3.056, 23.969], [8.996, 10.053, 20.425], [3.773, 9.835, 20.219], [5.023, 7.316, 16.09], [5.505, 6.808, 24.082], [2.686, 1.187, 22.377], [1.64, 6.506, 22.537], [7.701, 3.104, 18.769], [6.314, 10.198, 20.463], [5.964, 4.334, 24.586], [3.784, 3.135, 20.457], [2.339, 9.922, 18.666], [3.352, 3.392, 13.155], [10.193, 8.335, 20.071], [6.794, 2.849, 23.666], [6.656, 4.432, 12.052], [3.805, 1.985, 12.853], [8.936, 3.891, 17.195], [7.669, 8.571, 14.5], [4.691, 3.396, 18.034], [3.774, 7.965, 16.47], [5.74, 1.108, 18.318], [8.514, 4.512, 14.93], [8.912, 5.168, 16.253], [7.866, 6.745, 18.475], [5.293, 2.032, 12.448], [1.915, 4.976, 18.538], [7.914, 6.203, 16.756], [7.091, 9.756, 15.334], [3.094, 4.715, 11.852], [3.822, 8.632, 17.942], [4.531, 1.656, 16.108], [3.623, 0.865, 13.911], [1.36, 0.187, 16.949], [6.08, 7.862, 9.649], [10.333, 5.747, 16.151], [8.854, 8.38, 18.534], [5.295, 2.193, 17.221], [3.421, 9.242, 15.561], [0.889, 1.647, 16.842], [0.713, 6.572, 20.688]]}, "structure_after_r2SCAN": {"cell_angstrom": [10.5, 10.5, 30.0], "elements": "Si Si O O Si O Si O Si Si O O O O O O Si O O Si O O Si O O O O O Si O O O O Si O O Si Si O O Si O Si Si O O Si Si O O O O O O Si O O O O O O O Si O O Si O Si Si O O Si O O O O O O Hf O Hf O O O Hf O O O O O O O Hf O O Hf O O O Hf O Hf Hf Hf Hf O Hf O Hf Hf O Hf O O O O O Hf O O Hf Hf O O Hf Hf O O O O O O O O O Hf Hf O O O Hf O Hf Hf O P O O O P O O P Al O O O P Al O O O O O O O P O P O", "tags": "01010000111000011101111001001111111001100001110001010110001110011110111022211112211121111122122211112122122121122121211221212111121112221121111211111111111111111111111111", "positions_angstrom": [[4.026, 0.804, 6.063], [6.776, 2.869, 12.175], [7.85, 9.579, 5.217], [7.843, 5.972, 10.064], [6.425, 9.243, 5.975], [7.815, 1.216, 8.431], [9.622, 6.257, 5.892], [5.628, 2.714, 8.71], [3.072, 7.741, 12.2], [1.423, 1.404, 11.1], [3.625, 3.905, 10.315], [0.784, 2.546, 5.372], [5.471, 4.987, 5.424], [0.204, 5.222, 5.192], [9.85, 6.064, 7.511], [2.965, 7.89, 10.585], [6.59, 1.616, 9.457], [1.947, 9.49, 8.895], [6.724, 6.075, 7.484], [6.566, 6.378, 9.105], [10.442, 4.403, 9.622], [1.762, 1.598, 9.531], [0.169, 4.182, 11.213], [9.876, 7.841, 5.545], [8.093, 5.905, 5.383], [4.076, 8.903, 12.841], [2.8, 4.302, 5.312], [1.184, 4.244, 7.385], [7.921, 5.467, 11.618], [5.925, 0.162, 9.986], [1.46, 6.578, 8.815], [0.823, 10.523, 11.64], [7.667, 2.444, 13.421], [4.642, 4.047, 9.064], [5.451, 5.342, 9.563], [3.598, 0.368, 7.597], [8.024, 10.09, 8.341], [1.685, 8.029, 9.574], [7.928, 6.747, 12.611], [4.524, 2.376, 5.907], [1.084, 0.961, 5.676], [5.212, 10.276, 5.591], [9.383, 9.387, 5.787], [8.017, 8.321, 12.875], [2.45, 7.222, 16.312], [2.997, 1.475, 11.596], [1.238, 4.073, 5.773], [2.177, 0.593, 8.385], [4.113, 4.438, 7.564], [10.28, 1.946, 15.629], [6.049, 7.687, 5.576], [3.628, 6.276, 12.503], [2.629, 0.649, 5.195], [8.172, 9.426, 9.789], [6.656, 9.221, 10.376], [6.734, 9.429, 7.577], [9.28, 9.691, 7.392], [1.032, 0.646, 7.263], [7.283, 2.276, 10.768], [0.448, 2.593, 11.539], [0.335, 8.199, 10.492], [10.432, 10.447, 5.094], [4.257, 4.004, 6.007], [6.886, 9.067, 11.976], [9.258, 4.602, 11.874], [0.429, 8.956, 11.912], [9.502, 8.904, 12.662], [0.467, 5.274, 8.405], [4.232, 9.88, 14.098], [1.402, 5.01, 11.739], [1.596, 8.224, 12.785], [6.55, 6.152, 5.89], [5.332, 9.964, 23.894], [7.798, 8.545, 22.551], [2.783, 10.088, 24.007], [0.976, 10.269, 20.104], [1.959, 2.855, 16.546], [5.309, 8.286, 21.752], [2.248, 3.226, 18.665], [10.306, 10.116, 24.05], [9.634, 1.542, 23.697], [4.182, 6.45, 19.661], [0.038, 8.566, 22.021], [0.465, 1.99, 18.141], [9.401, 4.879, 23.564], [1.036, 8.374, 18.386], [8.024, 0.525, 15.154], [6.836, 9.566, 16.693], [8.456, 1.348, 18.401], [-0.016, 1.332, 21.985], [2.894, 6.746, 23.935], [7.822, 4.693, 22.38], [4.706, 1.421, 19.993], [0.398, 3.204, 23.844], [8.267, 6.571, 24.025], [6.554, 10.15, 22.324], [3.148, 1.387, 18.626], [6.722, 2.841, 16.547], [5.309, 5.165, 21.844], [0.941, 6.54, 17.462], [5.362, 1.489, 22.088], [4.786, 8.282, 19.731], [4.037, 8.428, 23.445], [1.727, 3.2, 22.318], [7.5, 10.03, 18.659], [2.55, 8.455, 22.031], [1.439, 10.151, 22.401], [6.26, 2.938, 20.077], [4.089, 1.242, 23.698], [10.02, 1.485, 19.898], [0.083, 4.833, 21.994], [9.459, 8.22, 23.602], [0.207, 6.631, 23.906], [8.339, 6.83, 20.894], [2.628, 4.993, 22.09], [7.06, 5.23, 19.009], [5.615, 1.932, 24.706], [5.12, 4.716, 19.83], [9.049, 3.343, 19.959], [8.485, 3.151, 24.406], [6.763, 6.52, 22.507], [9.479, 5.355, 20.336], [7.873, 1.061, 22.976], [1.132, 2.893, 20.336], [4.157, 5.129, 23.599], [8.358, 2.548, 15.23], [5.792, 10.161, 14.456], [9.594, 6.257, 18.562], [6.494, 8.023, 18.866], [3.313, 3.206, 23.768], [8.932, 10.197, 20.229], [3.697, 9.987, 20.037], [5.009, 7.32, 16.065], [5.386, 6.958, 23.882], [2.567, 1.337, 22.176], [1.52, 6.655, 22.337], [7.577, 3.187, 18.577], [6.23, 10.348, 20.269], [5.845, 4.484, 24.386], [3.71, 3.306, 20.228], [2.281, 10.069, 18.486], [3.342, 3.413, 13.115], [10.128, 8.469, 19.863], [6.674, 2.998, 23.466], [6.672, 4.479, 12.034], [3.818, 2.03, 12.766], [8.9, 4.004, 17.054], [7.688, 8.622, 14.474], [4.703, 3.579, 17.821], [3.762, 8.021, 16.343], [5.752, 1.331, 18.152], [8.46, 4.586, 14.774], [8.848, 5.262, 16.086], [7.792, 6.881, 18.26], [5.306, 2.094, 12.38], [1.821, 5.115, 18.361], [7.836, 6.289, 16.572], [7.093, 9.839, 15.235], [3.108, 4.748, 11.823], [3.758, 8.745, 17.794], [4.48, 1.766, 15.947], [3.632, 0.888, 13.798], [1.424, 0.31, 16.69], [6.094, 7.864, 9.663], [10.253, 5.878, 15.972], [8.783, 8.523, 18.333], [5.266, 2.358, 17.01], [3.483, 9.277, 15.404], [0.921, 1.756, 16.62], [0.621, 6.71, 20.483]]}, "run_times": ["melt and quench of 2 cells with the learned potential PET-MAD, 64 runs (170 atoms): 2,314 to 6,516 s each on 4 vCPUs (AMD EPYC, Intel Xeon).", "r²SCAN relaxation, 128 runs (170 atoms): 113 to 1,440 s each on 16 vCPUs (AMD EPYC, Intel Xeon).", "HSE06 single point, 3 runs (170 atoms): 576 to 967 s each on 16 vCPUs (AMD EPYC, Intel Xeon)."]}